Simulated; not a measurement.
{"formula": "Ba2VI6", "space_group": "P2_1/c", "property": "Bader charges", "method": {"name": "r²SCAN+U+rVV10 (U = 1 eV on V), with Bader's analysis of the density", "program": "our DFT code", "known_error": "In our tests on over 100 crystals, our DFT code's and VASP's mean charges of an element differed by 0.01 e in the median, and by about 0.3 e at most, in perchlorates, where our DFT code's match a calculation with all the electrons."}, "notes": ["A Bader charge is not an oxidation state: in a salt it's usually smaller, and in an alloy it also counts how the atoms share the space.", "Our own script averages the atoms' charges, and gives any maximum of the density on a bond between two like atoms of a non-metal or metalloid to those atoms.", "The values leave out spin–orbit coupling.", "The remaining notes are on the crystal's structure and ground state.", "In our tests on five chlorides and bromides, the gap in r²SCAN with a U was up to 1.5 eV too narrow.", "r²SCAN+U+rVV10 can choose the wrong magnetic order, or give one to a crystal that really has none."], "caution": "The crystal's structure or ground state is in some doubt; see the notes after the results.", "structure": {"cell": {"a": 7.48, "b": 8.692, "c": 13.142, "beta": 124.02}, "sites": [["Ba", "4e", 0.2893, 0.1069, 0.7448], ["V", "2a", 0, 0, 0], ["I", "4e", 0.1547, 0.0166, 0.2534], ["I", "4e", 0.2116, 0.7025, 0.0477], ["I", "4e", 0.3703, 0.1708, 0.0479]], "relaxed_in": "r²SCAN+U+rVV10 (U = 1 eV on V)", "starting_structure": "a calculated one from the Alexandria database"}, "values": {"mean_charges_e": {"Ba": 1.52, "V": 1.22, "I": -0.71}, "mean_basin_volumes_Å3": {"Ba": 28.3, "V": 13.5, "I": 47.3}}, "ground_state": {"method": "r²SCAN+U+rVV10", "program": "our DFT code", "energy_above_hull_meV_per_atom": 7, "magnetic_order": "ferromagnetic", "kind_of_order_is_decided_in_this_method": false}, "notes_on_the_results": {"notes": ["The remaining notes are on the crystal's structure and ground state.", "The magnetic order is undecided, since the lowest states are too close to rank with confidence. The spins lie 7.5 Å or more apart and hardly couple, so they would be paramagnetic at all but the lowest temperatures.", "The gap depends on the order: in r²SCAN+U+rVV10 and on the same k-points, another state, with opposed spins and no net moment, has a gap that is 0.12 eV wider."]}, "run_times": {"this_property": ["Our DFT code, r²SCAN+U+rVV10 single point with Bader charges (18 atoms, 60 k-points, spin-polarised): 2.6 min on 16 vCPUs (Intel Xeon)."]}}